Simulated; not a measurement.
{"material": "amorphous SiO₂/largely crystalline HfO₂ with an oxide layer of 75% Pm and 25% W", "family": "dipole layers between amorphous silica and largely crystalline hafnia", "design": {"dopant": "W", "codopant": "Pm", "share": 75}, "added_cations_1e14_per_cm2": {"Pm": 5.44, "W": 1.81}, "method": "Learned potentials made this structure. NEP89 quenched the two films, and PET-MAD relaxed them, and then, with every mass set to 25 u, melted the middle of the stack at 5000 K, held it at 3200 K for 4.5 ps, cooled it to 1400 K in 9 ps and then to 100 K, and relaxed it. r²SCAN in our DFT code at 500 eV (PAW, Γ point, dipole correction) then relaxed it for up to 12 steps, towards 0.12 eV/Å. Atoms tagged 0 stayed where the potentials put them, and those tagged 2 moved as one body. The undoped stacks' and crystalline oxides' values were calculated beforehand in our DFT code, with the same PAW files. A threshold shift is the vacuum step of a blank, which is the same stack with a layer of HfO₂, less this stack's. The learned potential is poor for open 4f shells, so it melted La in place of Pm, and only the DFT relaxation tells the two apart. There Pm is trivalent, with its 4f electrons held in the core, so their levels are left out of the gap.", "check_against_measurements": {"summary": "This method missed its check against measured shifts twice. At first, against the stack with no layer, only three of La, Al, Y, Mg and Sc had the right sign, where four were asked. The blank was brought in after that, and Ti, Ta, Sr and three lanthanides were tried, the last with Y standing in for them in the melt. Differences between layers were then 0.32 V off (root mean square), where 0.25 was allowed and predicting no change gives 0.44. Against the blank, ten of the 11 shifts were too negative, and two of the three measured as positive weren't reproduced. The most negative shift was about twice the largest reported for it, and for the four new elements with negative measured shifts, differences were no better than predicting none. So the check supports a large change's direction, and not its size. Most measured doses are unknown, and two values are inferred from abstracts. The other elements, and the gap, thickness and energy, are unchecked.", "properties": {"threshold shift": {"bar": "missed, with differences between layers 0.32 V off, where 0.25 was allowed and predicting no change gives 0.44, and two of three measured positive shifts not reproduced", "least_change_taken_as_resolved": "0.75 V"}}}, "limits": "There is no silicon channel, gate metal or fixed charge, and the layer was put at the interface by hand. The potentials have no explicit long-range electrostatics. PET-MAD's energies favour large dipoles more than r²SCAN's do, so it probably exaggerates differences between layers. The slab's free faces can set its gap. The melt's height is fixed by an assumed volume for each oxide, which the added thickness mostly repeats.", "caution": "Some of these results are doubtful; see the notes after them.", "zero_of_the_shifts": "The blank only adds HfO₂ to HfO₂, which should shift nothing, yet its vacuum step lies 0.26 ± 0.05 V from that of the stack with no layer, for an unknown cause. So the zero of these shifts is unsure by about that much, and those from the blank were mostly more negative than the measured ones.", "cells": 128, "threshold_shift_V": {"mean": -0.418, "standard_error": 0.075}, "added_thickness_angstrom": {"mean": 3.039, "standard_error": 0.024}, "slab_gap_r2SCAN_plus_HSE06_opening_eV": {"mean": 4.321, "standard_error": 0.042}, "energy_per_cation_from_crystalline_oxide_eV": {"mean": -0.319, "standard_error": 0.032}, "single_cells_shifts_V": [0.33, 0.14, -0.04, -1.44, -0.22, 0.21, 0.55, -1.1, 0.47, -0.46, -1.11, 1.22, -0.05, -1.32, -0.19, -0.69, -0.73, -1.08, 0.24, 0.21, -0.95, -0.72, 1.52, 0.42, -0.27, -0.8, -0.89, 0.24, 0.26, -0.94, -0.25, -0.91, -0.49, -0.01, 0.66, -0.31, -2.15, -0.54, -0.85, -1.13, 0.55, -0.13, -0.27, -0.57, -0.61, -0.65, -0.65, 0.05, -0.1, -0.57, -0.24, -0.58, 0.29, -0.75, 1.56, -0.82, -0.13, -1.26, 0.92, -0.5, -0.87, 0.87, 0.92, -1.06, -1.97, 0.28, 0.59, -2.91, -0.98, -1.86, -0.27, 0.67, 0.41, -1.03, 0.23, -0.26, 0.3, -0.94, -1.95, -0.31, -3.41, 0.56, -0.0, -1.67, 1.11, -0.37, 0.12, 1.18, -1.98, -0.07, -0.4, -0.34, 0.26, 0.09, -0.46, -0.58, -0.76, 0.49, -0.63, -1.78, -0.68, 0.16, -0.01, -0.08, -0.37, -0.02, -0.42, -0.43, 0.1, -0.66, -0.1, -1.05, -1.37, -1.4, 0.67, -2.52, -1.01, -0.83, 0.27, -0.53, 0.08, -0.02, -0.62, -0.34, -1.5, -2.15, -0.61, -1.62], "report": "Means over 128 cells, each ± its standard error. Learned potentials melted, quenched and relaxed them, and r²SCAN relaxed their middles further.\nThreshold shift from the blank: −0.42 ± 0.08 V. Single cells scatter by 0.85 V, with quartiles of −0.87, −0.37 and +0.14 V.\nThat is a dipole of −0.15 ± 0.03 D for each added cation, counted positive where the hafnia's side is positive.\nFrom the stack with no layer, the shift would be −0.15 ± 0.08 V. The check against measurements didn't settle which zero is better.\nFormal ionic charges on the same atoms, with no electronic screening, would give −0.29 ± 0.37 V from the blank.\nIn 4 of the cells, HSE06 at fixed atoms moves the shift by −0.00 ± 0.02 V. That isn't included.\nNo measured shift was compared for Pm.\nNo measured shift was compared for W.\nPm: effective coordination number 5.5, with Pm–O bonds of 2.37 Å. Of its oxygens, 38% also bind Si and 52% Hf. Its depths have a standard deviation of 2.1 Å.\nW: effective coordination number 4.5, with W–O bonds of 1.83 Å. Of its oxygens, 14% also bind Si and 39% Hf. Its depths have a standard deviation of 1.2 Å.\nAgainst the stack with no layer, Si–O–Si bridges change by −1.2 ± 0.2 a cell, and oxygens on just one Si by +2.6 ± 0.4. Against the blank, whose HfO₂ itself opens about two bridges, they change by +0.8 ± 0.2 and −1.5 ± 0.4.\nThickness added to the stack with no layer: +3.04 ± 0.02 Å. The melt was held 3.19 Å taller, by an assumed 44.0 Å³ for each added cation with its oxygen, so this thickness mostly repeats an input.\nGap of the whole slab: 4.32 ± 0.04 eV, against 5.09 in the blank. It is r²SCAN's mean of 3.22 eV, plus the 1.10 eV that HSE06 adds in 4 of the cells.\nIn r²SCAN the highest filled state lies 95% on O, with 28% in the two unmelted outer layers. In r²SCAN the lowest empty state lies 50% on W, 40% on O, 5% on Hf, with 5% in the two unmelted outer layers. A state's shares are as our DFT code divides it among the atoms, and another division would give other shares.\nEnergy to take in a cation from Pm₂O₃ (space group 206, relaxed in r²SCAN in VASP) and WO₃ (space group 14, relaxed in r²SCAN in VASP): −0.32 ± 0.03 eV. It includes what the fast quench leaves in the glass.\nThe learned potential is poor for open 4f shells, so it melted La in place of Pm, and only the DFT relaxation tells the two apart. There Pm is trivalent, with its 4f electrons held in the core, so their levels are left out of the gap.\nr²SCAN's root mean square force on the melted atoms was 0.36 eV/Å before it relaxed them. The largest force left in a cell has a median of 0.11 eV/Å, and is at most 3.89.", "notes_on_the_results": {"known_limit": "Where our DFT code holds a lanthanide's 4f shell in the core, it uses pslibrary's PAW files with an added f projector. That projector was set by agreement with VASP, so a repeat in VASP isn't wholly independent. "}, "run_times": ["melt and quench of 2 cells with the learned potential PET-MAD, 64 runs (167 atoms): 3,200 to 5,192 s each on 4 vCPUs (AMD EPYC, Intel Xeon).", "r²SCAN relaxation in our DFT code, 128 runs (167 atoms): 168 to 844 s each on 16 vCPUs (AMD EPYC, Intel Xeon).", "HSE06 single point in our DFT code, 4 runs (167 atoms): 476 to 1,114 s each on 16 vCPUs (AMD EPYC, Intel Xeon)."]}